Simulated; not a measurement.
{"subject": "Diffusion of one Cl adatom on Cu(111)", "series": ["Adatoms on Cu(111), in which the adatom changes", "Cl adatoms on metals' close-packed faces, in which the substrate's metal changes"], "substrate": "The cell has Cu₆₄ and one adatom, in 10.07 × 10.07 Å at 60°, and is 21.7 Å high. It was cut from the fcc crystal (a = 3.561 Å in r²SCAN+rVV10), with close-packed rows along x, and its lowest 32 atoms are held. The clean slab was relaxed in each semilocal method, also from one random shake, which found nothing lower by over 0.02 eV. No other reconstruction was tried, whatever the real face does.", "method": {"r²SCAN+rVV10": "Plane-wave PAW in the DFT code, with a cutoff of 450 eV (the middle of a smooth one), 3 × 3 k-points centred on Γ, Gaussian smearing of 0.15 eV extrapolated to zero, and a dipole correction. Sites and saddles were run without spin, unless a test of each found a lower magnetic state. Each site and saddle is converged to 0.03 eV/Å on DFT's own forces, and each saddle's DFT curvature along its path is negative or nearly zero, unless a doubt says otherwise. Forces had an SCF tolerance of 1e-6 eV an atom, which is looser than the default. Each energy had the default, and the program's search for lower electronic states.", "PBEsol": "Converged in the same way at its own lattice constant (+0.1%), with a cutoff of 420 eV. Its points began at r²SCAN+rVV10's, and it had no search of its own for other sites or paths.", "RPBE": "Converged in the same way at its own lattice constant (+3.2%), with a cutoff of 420 eV. Its points began at r²SCAN+rVV10's, and it had no search of its own for other sites or paths.", "search": "The learned potential PET-MAD-S v1.6.0, corrected to this case's 9 r²SCAN+rVV10 points, proposed the structures. From 6 unlike places it found 2 sites and traced 1 path between sites. Exchange with the surface's atoms isn't covered. Every energy here is DFT's, but which sites a saddle joins, and the stability of each point in other directions, rest on that corrected potential.", "left_out": "The energies have no zero-point or thermal part, and no spin–orbit coupling. The cell is neutral, and the surface has no defects but those named."}, "known_errors": ["Against 87 measured barriers on flat faces, mostly of metals, r²SCAN+rVV10's median error is 26% (0.08 eV), more often too high than too low, which misses our mark of 20%. Between cases that share an adatom or a substrate and differ by over 0.1 eV, it has the right order in 169 of 186 pairs, with a mean error of 47% of the mean difference. The measurements have errors too, and those of different laboratories sometimes differ severalfold. On the 67 that all three have, the median errors are 25% in r²SCAN+rVV10, 26% in PBEsol and 19% in RPBE.", "Against 26 measured adsorption energies of metal atoms, nearly all on metals, r²SCAN+rVV10's median error is 26% (0.53 eV; always guessing the measured median gives 15%), and it binds too strongly in 21. That misses our mark of 10%.", "A harder search from other starts, begun on another potential, was made for 24 random cases of this sort. It changed none of 31 barriers by over 0.03 eV, and 2 more had a value in only one of the searches. Rearranged structures are only met by chance, and it met one over 0.1 eV below the usual search's lowest in 1 of those cases. In one its lowest site was 1.6 eV (20%) higher.", "In 15 random cases on flat metals, two more layers with a finer k-mesh and more vacuum changed barriers by a mean of 0.01 eV (2% of their mean size) and at most 0.03 eV, and adsorption energies by a mean of 0.04 eV (1% or less of their mean size) and at most 0.14 eV. In 1 case the larger cell gave no barrier. In one more the two cells' lowest sites were unlike structures, 2.8 eV apart.", "In 11 random cases on flat metals, a wider cell changed barriers by a mean of 0.01 eV (3% of their mean size) and at most 0.07 eV, and adsorption energies by a mean of 0.04 eV (1% of their mean size) and at most 0.11 eV. In one more the two cells' lowest sites were unlike structures, 1.1 eV apart."], "meanings": "An adsorption energy is from the clean slab and the free atom, and is negative where the atom binds. A barrier for hopping is the highest saddle on the lowest route that was found from the adatom's lowest site to a copy of it, less that site's energy. A structure counts as rearranged, and not as a site, if an atom of the slab has left its place, or if the adatom lies over 2 Å below where it would touch the slab from above (by covalent radii).", "energies_eV": {"barrier for hopping, in the easiest direction": {"r²SCAN+rVV10": 0.085, "PBEsol": 0.091, "RPBE": 0.053}, "adsorption energy": {"r²SCAN+rVV10": -3.52, "PBEsol": -3.52, "RPBE": -2.875}}, "agreement_between_methods": ["The barrier for hopping spans 0.038 eV among these 3 methods, or 50% of their mean size.", "The adsorption energy spans 0.645 eV among these 3 methods, or 20% of their mean size.", "They agree on the sign of each energy that more than one of them gives."], "rates_per_second": {"about": "At 25, 100, 250 and 400 °C, for crossing one copy of that saddle from the site that its barrier counts from, by transition-state theory with no tunnelling or recrossing. Every method takes r²SCAN+rVV10's prefactors, which treat the adatom alone, on a held slab, as a quantum harmonic oscillator. The prefactors haven't been checked against measurements, and an error of 0.1 eV in a barrier changes a rate 49-fold at 25 °C and 5.6-fold at 400 °C.", "hopping, in the easiest direction": {"prefactor": "2.3e12, 2.3e12, 2.3e12, 2.3e12 (from vibrations of 3.1, 3.1 and 6.8 THz at the site, and 4.0 and 7.1 THz across the saddle)", "note": "The barrier is under 3 kT from 25 °C in RPBE, and from 100 °C in r²SCAN+rVV10 and PBEsol. The motion is then no longer by separate hops, and the rate is only a scale.", "r²SCAN+rVV10": "8.3e10, 1.6e11, 3.4e11, 5.2e11", "PBEsol": "6.6e10, 1.3e11, 3.0e11, 4.7e11", "RPBE": "2.9e11, 4.4e11, 7.0e11, 9.1e11", "fastest_over_slowest": "4.4, 3.3, 2.3, 1.9"}}, "routes_in_r²SCAN+rVV10": {"barrier for hopping, in the easiest direction": "Routes of this height span the whole plane. On the corrected potential one of them has 2 moves, of 1.5 and 1.5 Å, and advances by (-1.3, -2.2) Å."}, "sites_and_saddles_in_r²SCAN+rVV10": {"lowest site": {"place": "an fcc hollow (above no atom of the second layer)", "nearest_neighbours_A": "1 Cu at 2.36, 2 Cu at 2.37", "height_over_the_clean_slab's_outermost_atom_A": 1.88, "most_displaced_atom_of_the_slab": "Cu, by 0.07 Å", "adatom's_Bader_charge_e": -0.55, "adatom's_Hirshfeld_moment_muB": 0.0, "change_in_the_work_function_eV": 0.07, "atoms_around_the_adatom_A": "Cl 0.00 0.00 0.00; Cu 0.00 1.50 -1.82; Cu 1.30 -0.75 -1.82; Cu -1.30 -0.75 -1.83; Cu 2.55 1.47 -1.90; Cu 0.00 -2.94 -1.90; Cu -2.55 1.47 -1.90; Cu -1.25 0.72 -3.89; Cu 1.25 0.72 -3.89; Cu 0.00 -1.44 -3.89"}, "saddle of the hop": {"energy_over_the_lowest_site_eV": 0.085, "place": "a bridge", "nearest_neighbours_A": "2 Cu at 2.30", "height_over_the_clean_slab's_outermost_atom_A": 1.95, "most_displaced_atom_of_the_slab": "Cu, by 0.08 Å", "adatom's_Bader_charge_e": -0.55, "adatom's_Hirshfeld_moment_muB": 0.0, "change_in_the_work_function_eV": 0.14, "adatom's_rough_share_of_the_motion_along_the_path": 0.95, "atoms_around_the_adatom_A": "Cl 0.00 0.00 0.00; Cu -0.65 1.14 -1.89; Cu 0.67 -1.13 -1.89; Cu -1.90 -1.10 -1.94; Cu 1.92 1.10 -1.94; Cu -3.17 1.10 -1.96; Cu -0.63 -3.30 -1.96; Cu 0.64 3.30 -1.96; Cu 3.18 -1.10 -1.96; Cu 0.63 0.36 -3.96"}, "other site 1": {"energy_over_the_lowest_site_eV": 0.002, "place": "an hcp hollow (above an atom of the second layer)", "nearest_neighbours_A": "3 Cu at 2.37", "height_over_the_clean_slab's_outermost_atom_A": 1.89, "most_displaced_atom_of_the_slab": "Cu, by 0.07 Å", "adatom's_Bader_charge_e": -0.55, "adatom's_Hirshfeld_moment_muB": 0.0, "change_in_the_work_function_eV": 0.08, "atoms_around_the_adatom_A": "Cl 0.00 0.00 0.00; Cu -1.29 0.75 -1.84; Cu 1.29 0.75 -1.84; Cu 0.00 -1.49 -1.84; Cu 0.00 2.94 -1.91; Cu -2.55 -1.47 -1.91; Cu 2.55 -1.47 -1.92; Cu 0.00 0.00 -3.91"}}, "clean_surface": {"work_function_eV": {"r²SCAN+rVV10": 4.93, "PBEsol": 4.93, "RPBE": 4.6}, "top_layer's_d_band_centre_from_the_Fermi_level_eV": {"r²SCAN+rVV10": {"Cu": -2.63}}}, "free_atom": {"moment_muB": {"r²SCAN+rVV10": 1.0, "PBEsol": 1.0, "RPBE": 1.0}}, "run_times": ["r²SCAN+rVV10 relaxation of a bulk metal in the DFT code (1 atoms): 8 s on 8 vCPUs (AMD EPYC).", "r²SCAN+rVV10 relaxation of a clean slab (64 atoms): 268 s on 16 vCPUs (AMD EPYC).", "search for sites and paths on the learned potential PET-MAD-S v1.6.0 (65 atoms): 66 s on 8 vCPUs (AMD EPYC).", "r²SCAN+rVV10 single points that steer the search in the DFT code, 2 runs (65 atoms): 35 to 96 s each on 16 vCPUs (AMD EPYC).", "search for sites and paths on the learned potential PET-MAD-S v1.6.0, corrected to the DFT points so far, 5 runs (65 atoms): 58 to 148 s each on 8 vCPUs (AMD EPYC).", "r²SCAN+rVV10 points that settle a minimum, and its search for lower states, in the DFT code, 2 runs (65 atoms): 258 to 361 s each on 16 vCPUs (AMD EPYC).", "r²SCAN+rVV10 points that settle a saddle, and its search for lower states, in the DFT code (65 atoms): 287 s on 16 vCPUs (AMD EPYC).", "r²SCAN+rVV10 single point of a clean slab, with the search for lower states, in the DFT code (64 atoms): 239 s on 16 vCPUs (AMD EPYC).", "r²SCAN+rVV10 states of a free atom in the DFT code (1 atoms): 175 s on 8 vCPUs (AMD EPYC).", "r²SCAN+rVV10 single points for the adatom's vibrations in the DFT code, 2 runs (65 atoms): 133 to 150 s each on 16 vCPUs (AMD EPYC).", "PBEsol relaxation of a bulk metal in the DFT code (1 atoms): 7 s on 8 vCPUs (AMD EPYC).", "PBEsol relaxation of a clean slab, 2 runs (64 atoms): 11 to 136 s each on 16 vCPUs (AMD EPYC).", "PBEsol single point of a clean slab, with the search for lower states, in the DFT code (64 atoms): 141 s on 16 vCPUs (AMD EPYC).", "PBEsol states of a free atom in the DFT code (1 atoms): 29 s on 8 vCPUs (AMD EPYC).", "PBEsol points that settle a minimum, and its search for lower states, in the DFT code, 2 runs (65 atoms): 146 to 171 s each on 16 vCPUs (AMD EPYC).", "PBEsol points that settle a saddle, and its search for lower states, in the DFT code (65 atoms): 147 s on 16 vCPUs (AMD EPYC).", "RPBE relaxation of a bulk metal in the DFT code (1 atoms): 6 s on 8 vCPUs (AMD EPYC).", "RPBE relaxation of a clean slab, 2 runs (64 atoms): 14 to 157 s each on 16 vCPUs (AMD EPYC).", "RPBE single point of a clean slab, with the search for lower states, in the DFT code (64 atoms): 157 s on 16 vCPUs (AMD EPYC).", "RPBE states of a free atom in the DFT code (1 atoms): 31 s on 8 vCPUs (AMD EPYC).", "RPBE points that settle a minimum, and its search for lower states, in the DFT code, 2 runs (65 atoms): 145 to 179 s each on 16 vCPUs (AMD EPYC).", "RPBE points that settle a saddle, and its search for lower states, in the DFT code (65 atoms): 294 s on 16 vCPUs (AMD EPYC)."]}